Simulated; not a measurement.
{"formula": "C20H24CuN18O8", "space_group": "P-1", "property": "vacancy", "of": {"defect": "H vacancy", "site": ["H", "2i", 0.4265, 0.8078, 0.4105], "charge": 0}, "method": {"name": "r²SCAN+rVV10 supercell, relaxed in a fixed cell", "program": "dft", "known_error": "In 25 pure metals the vacancy's energy was 0.3 eV from the measured one on average and up to 1.1 eV off, and five vacancies other than O's in compounds with a gap were 0.2 to 1.1 eV too low; no alloy or metallic compound was checked, and of magnetic compounds only two oxides, whose O vacancies were 0.3 and 0.9 eV too high."}, "notes": ["It is in a ferromagnetic supercell of 142 atoms that repeats every 10.2 Å.", "In the compound the chemical potential of H is at most its element's, and wherever it is lower, the vacancy costs less by as much.", "Only the neutral defect was calculated, though in a crystal with a gap a charged one may cost less.", "An element's sites are numbered in the order in which the structure lists them.", "The remaining notes are on the crystal's structure and ground state.", "Without a U, the gap in r²SCAN+rVV10 of a compound with moments on an open d shell can be several times too narrow.", "r²SCAN+rVV10 can choose the wrong magnetic order, or give one to a crystal that really has none."], "caution": "The crystal's structure or ground state is in some doubt; see the notes after the results.", "values": {"formation_energy_with_its_atom_put_in_its_element_eV": 1.73, "the_same_with_no_atom_moved_eV": 2.55, "element_as": "H₂ molecules", "change_of_net_moment_muB": 1.0}, "structure": {"cell": {"a": 7.737, "b": 9.461, "c": 10.692, "alpha": 76.54, "beta": 67.53, "gamma": 71.57}, "sites": [["Cu", "1a", 0, 0, 0], ["C", "2i", 0.1268, 0.5048, 0.6436], ["C", "2i", 0.1617, 0.3778, 0.5845], ["C", "2i", 0.2056, 0.6234, 0.5667], ["C", "2i", 0.2335, 0.8099, 0.1796], ["C", "2i", 0.2769, 0.3685, 0.4485], ["C", "2i", 0.3029, 0.2368, 0.3816], ["C", "2i", 0.3252, 0.613, 0.4312], ["C", "2i", 0.3619, 0.485, 0.3732], ["C", "2i", 0.4014, 0.8426, 0.821], ["C", "2i", 0.4189, 0.7364, 0.3472], ["O", "2i", 0.0637, 0.2399, 0.9252], ["O", "2i", 0.2255, 0.5497, 0.9212], ["O", "2i", 0.3058, 0.4792, 0.1046], ["O", "2i", 0.3774, 0.3184, 0.966], ["N", "2i", 0.1707, 0.9402, 0.1124], ["N", "2i", 0.2108, 0.9651, 0.7072], ["N", "2i", 0.2099, 0.0474, 0.1536], ["N", "2i", 0.2237, 0.9256, 0.8341], ["N", "2i", 0.3027, 0.4497, 0.9976], ["N", "2i", 0.2945, 0.9864, 0.2425], ["N", "2i", 0.3101, 0.838, 0.2606], ["N", "2i", 0.373, 0.9092, 0.6194], ["N", "2i", 0.4943, 0.8323, 0.6886], ["H", "2i", 0.0431, 0.6863, 0.0205], ["H", "2i", 0.0399, 0.5094, 0.7502], ["H", "2i", 0.1021, 0.2845, 0.6453], ["H", "2i", 0.1762, 0.249, 0.9396], ["H", "2i", 0.1782, 0.7226, 0.6127], ["H", "2i", 0.2277, 0.7006, 0.1689], ["H", "2i", 0.2346, 0.2717, 0.3032], ["H", "2i", 0.2421, 0.1494, 0.4555], ["H", "2i", 0.4265, 0.8078, 0.4105], ["H", "2i", 0.4586, 0.4759, 0.2688], ["H", "2i", 0.4662, 0.791, 0.8998], ["H", "2i", 0.4364, 0.3095, 0.7211]], "relaxed_in": "r²SCAN+rVV10", "starting_structure": "a measured one from the Crystallography Open Database"}, "ground_state": {"method": "r²SCAN+rVV10", "program": "dft", "energy_above_hull_meV_per_atom": 383, "magnetic_order": "ferromagnetic", "kind_of_order_is_decided_in_this_method": false}, "notes_on_the_results": {"notes": ["Of the sites that DFT relaxed, the cheapest is H9.", "Relaxing moves the nearest atom, C, by 0.03 Å outwards. That counts only the distance from the site, and the whole move is up to 0.70 Å. The distances that shorten by 0.4 Å or more, to under 3.6 Å, are 1 H–N from 4.15 to 2.28 Å, 1 H–N from 2.96 to 2.48 Å, 1 C–H from 3.35 to 2.71 Å, 1 C–H from 3.21 to 2.79 Å, 1 H–N from 5.16 to 3.06 Å, 1 H–O from 3.42 to 2.95 Å and 6 more, which may include new bonds. One further H atom moves by 2.3 Å.", "The crystal's gap in r²SCAN+rVV10 is 1.59 eV, and the vacancy leaves 1.0 electrons in it, about 0.6 eV above the valence band.", "A learned potential (PET-OMat) finds the crystal itself ready to distort, which may be its own error, so DFT started from the undistorted crystal. Other minima weren't looked for, and one may be lower. Also relaxed: H12, at the same energy (its largest move is C's 0.70 Å and its highest filled level lies about 0.6 eV above the valence band); H7, 0.18 eV higher (its largest move is C's 0.40 Å); H1, 0.89 eV higher (its largest move is H's 1.38 Å and its shortest new contact is Cu–O at 1.93 Å); H4, 0.89 eV higher; H3, 0.93 eV higher; H5, 0.93 eV higher; H2, 0.95 eV higher; H10, 0.96 eV higher; H6, 1.44 eV higher; H11, 1.46 eV higher. H8 doesn't count, since on relaxing a neighbour moves into the vacancy.", "The remaining notes are on the crystal's structure and ground state.", "Its volume ends 5% smaller than in the measured structure from which it began. The calculation leaves out thermal and zero-point expansion.", "The magnetic order is undecided, since the lowest states are too close to rank with confidence. The spins lie 7.7 Å or more apart and hardly couple, so they would be paramagnetic at all but the lowest temperatures."]}, "run_times": {"this_property": ["Choice of a supercell: 2 s on 16 vCPUs (AMD EPYC).", "The learned potential PET-OMat, relaxations of a supercell with a vacancy (141 atoms, 12 defect positions): 9.1 min on 16 vCPUs (AMD EPYC).", "r²SCAN+rVV10 relaxation in a fixed cell, 13 runs (6 k-points, spin-polarised): from 79 s (141 atoms, 9 steps) to 2.9 min (141 atoms, 15 steps) on 16 vCPUs (AMD EPYC), summing to 26 min.", "r²SCAN+rVV10 single point, 6 runs (spin-polarised): from 16 s (71 atoms, 12 k-points) to 1.8 min (142 atoms, 18 k-points) on 16 vCPUs (AMD EPYC), summing to 5.9 min.", "Together these used 11 vCPU-hours.", "Its runs, timed or not, include those on the perfect crystal, but not any shared ones behind its element's energy."]}}